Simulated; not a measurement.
{"material": "Co(0001) on NiSi₂(110) (fluorite structure)", "family": "metal films on ceramics with which they would react", "design": {"metal": "Co(0001)", "substrate": "NiSi2(110)"}, "interface": "Co(0001) on NiSi₂(110) (fluorite structure)", "metal_structure": "hcp", "model": "A clean film on a clean face, at 0 K. It is strained to a common cell with at least six of its atoms to a layer, and never to a smaller one or a multiple of that, even where the two lattices match, so it usually meets the face at many different sites. The work of adhesion is the work to part them, or twice the metal's surface energy if that is less. The contact angle follows from it by the Young–Dupré equation.", "method": "r²SCAN+rVV10 with PAW at 450 eV, in the DFT code. The learned potential PET-MAD searched for the face's reconstruction and the film's placing, and DFT relaxed the lowest that it found, with the ceramic's lower half held and the film's outer layers rigid. There is no dipole correction. Each material's crystal and surface energy, and an insulator's band edges, were calculated once beforehand, and aren't among this design's timed runs.", "check_against_measurements": {"summary": "This method failed its check. On 45 pairs that would react, changes in the work of adhesion were 1.3 J/m² from those of liquid drops, mostly read at second hand, where 0.45 was allowed and predicting none gives 0.94. Under half of the large changes had the right sign. The drops' works were divided by 0.78, for temperature. A real drop lies on the products of its reaction, while this film lies on the unreacted crystal. The angle was not scored, and the height and any barrier are unchecked.", "properties": {}}, "warnings": ["The pair was screened for reactions by a potential with no spin, which can miss this metal's."], "work_of_adhesion_J_per_m2": 3.99, "work_to_part_J_per_m2": 3.99, "work_to_part_before_sides_relax_J_per_m2": 4.14, "work_to_part_by_PET_MAD_J_per_m2": 4.53, "given_back_as_sides_relax_J_per_m2": {"film": 0.07, "ceramic": 0.07}, "contact_angle_degrees": 55, "metal_surface_energy_J_per_m2": 2.55, "ceramic_surface_energy_mean_of_both_faces_J_per_m2": 1.48, "first_layer_above_highest_ceramic_atom_angstrom": 1.9, "first_layer_to_nearest_ceramic_atom": {"Co–Ni": {"least_angstrom": 2.45, "mean_angstrom": 2.81, "film_atoms": 15, "film_atoms_near_the_least": 11, "near_means_within_angstrom": 0.35}, "Co–Si": {"least_angstrom": 2.27, "mean_angstrom": 2.38, "film_atoms": 15, "film_atoms_near_the_least": 15, "near_means_within_angstrom": 0.35}}, "in_the_top_angstrom_of_a_cell_of_the_bare_face": "2 Si and 1 Ni", "area_angstrom2": 81.8, "film_principal_strains": [0.0283, 0.0076], "angle_as_laid_between_film_shortest_in_plane_bond_and_face_shortest_repeat_degrees": 25.2, "k_mesh": [4, 2, 1], "crystals": ["NiSi₂ is indexed in Fm-3m, with a = 5.376 Å, as DFT relaxed it. It started from the Crystallography Open Database's entry 1537763, which PET-MAD relaxed first."], "structure_relaxed_by_PET_MAD": {"cell_angstrom": [[3.802, 5.376, 0.0], [-11.405, 5.376, 0.0], [0.0, 0.0, 26.4]], "elements": ["Ni", "Ni", "Ni", "Ni", "Si", "Si", "Si", "Si", "Si", "Si", "Si", "Si", "Ni", "Ni", "Ni", "Ni", "Si", "Si", "Si", "Si", "Si", "Si", "Si", "Si", "Ni", "Ni", "Ni", "Ni", "Si", "Si", "Si", "Si", "Si", "Si", "Si", "Si", "Ni", "Ni", "Ni", "Ni", "Si", "Si", "Si", "Si", "Si", "Si", "Si", "Si", "Ni", "Ni", "Ni", "Ni", "Si", "Si", "Si", "Si", "Si", "Si", "Si", "Si", "Co", "Co", "Co", "Co", "Co", "Co", "Co", "Co", "Co", "Co", "Co", "Co", "Co", "Co", "Co", "Co", "Co", "Co", "Co", "Co", "Co", "Co", "Co", "Co", "Co", "Co", "Co", "Co", "Co", "Co", "Co", "Co", "Co", "Co", "Co", "Co", "Co", "Co", "Co", "Co", "Co", "Co", "Co", "Co", "Co", "Co", "Co", "Co", "Co", "Co", "Co", "Co", "Co", "Co", "Co", "Co", "Co", "Co", "Co", "Co"], "positions_angstrom": [[-5.705, 8.063, 5.594], [-1.903, 8.063, 5.594], [1.898, 2.687, 5.594], [-1.903, 2.687, 5.594], [-7.606, 6.635, 5.5], [-3.804, 6.635, 5.5], [-0.002, 1.258, 5.5], [-0.002, 6.635, 5.5], [-7.606, 9.492, 5.5], [-7.606, 4.116, 5.5], [-0.002, 4.116, 5.5], [-3.804, 4.116, 5.5], [-7.602, 5.376, 7.509], [-3.801, 5.376, 7.509], [-11.404, 5.376, 7.509], [0.001, 5.376, 7.509], [-5.702, 9.407, 7.402], [-5.702, 4.031, 7.402], [1.901, 4.031, 7.402], [-1.9, 4.031, 7.402], [-5.702, 6.721, 7.402], [-1.901, 6.721, 7.402], [-9.504, 6.721, 7.402], [-1.901, 1.345, 7.402], [-5.702, 8.064, 9.35], [-5.702, 2.688, 9.35], [1.901, 2.688, 9.35], [-1.901, 2.688, 9.35], [-7.603, 6.72, 9.35], [-3.802, 6.72, 9.35], [0.0, 1.344, 9.35], [0.0, 6.72, 9.35], [-7.603, 9.408, 9.35], [-7.603, 4.032, 9.35], [0.0, 4.032, 9.35], [-3.802, 4.032, 9.35], [-7.605, 5.384, 11.243], [-3.795, 5.371, 11.237], [3.78, 5.342, 11.271], [0.023, 5.404, 11.264], [-5.699, 9.406, 11.251], [-5.706, 4.06, 11.217], [1.886, 3.992, 11.286], [-1.881, 4.065, 11.233], [-5.693, 6.697, 11.223], [-1.897, 6.718, 11.24], [-9.522, 6.685, 11.237], [-1.883, 1.377, 11.283], [-5.633, 8.014, 13.012], [-5.755, 2.734, 12.996], [-9.519, 7.949, 13.063], [-1.893, 2.803, 13.059], [-7.527, 6.604, 13.267], [-3.754, 6.654, 13.192], [-0.089, 1.185, 13.281], [-0.027, 6.81, 13.2], [-7.571, 9.309, 13.221], [-7.609, 4.095, 13.195], [0.068, 4.172, 13.262], [-3.861, 4.144, 13.239], [-15.24, 13.433, 14.967], [-15.465, 15.994, 15.063], [-12.955, 12.277, 15.05], [-13.19, 14.865, 15.013], [-13.441, 17.371, 15.017], [-10.705, 11.21, 15.047], [-10.929, 13.701, 15.075], [-11.198, 16.237, 15.061], [-8.354, 10.3, 15.042], [-8.645, 12.717, 15.158], [-8.925, 15.162, 15.044], [-6.082, 9.226, 15.055], [-6.29, 11.715, 15.045], [-6.59, 14.175, 15.154], [-4.323, 13.171, 15.085], [-14.386, 12.244, 16.986], [-14.62, 14.744, 16.983], [-12.111, 11.14, 16.972], [-12.37, 13.661, 16.964], [-12.617, 16.181, 16.963], [-9.782, 10.099, 17.001], [-10.084, 12.569, 17.02], [-10.337, 15.09, 17.01], [-7.503, 9.053, 16.991], [-7.746, 11.532, 17.004], [-8.051, 14.055, 17.01], [-16.633, 13.32, 16.956], [-5.484, 10.471, 16.978], [-5.726, 12.956, 17.021], [-14.852, 17.293, 16.992], [-15.204, 13.431, 18.897], [-15.458, 15.94, 18.897], [-12.923, 12.355, 18.897], [-13.177, 14.864, 18.897], [-13.43, 17.373, 18.897], [-10.642, 11.28, 18.897], [-10.896, 13.789, 18.897], [-11.149, 16.298, 18.897], [-8.361, 10.205, 18.897], [-8.615, 12.714, 18.897], [-8.868, 15.223, 18.897], [-6.08, 9.13, 18.897], [-6.334, 11.638, 18.897], [-6.587, 14.147, 18.897], [-4.306, 13.072, 18.897], [-14.359, 12.236, 20.9], [-14.613, 14.745, 20.9], [-12.078, 11.161, 20.9], [-12.332, 13.67, 20.9], [-12.585, 16.178, 20.9], [-9.798, 10.085, 20.9], [-10.051, 12.594, 20.9], [-10.304, 15.103, 20.9], [-7.517, 9.01, 20.9], [-7.77, 11.519, 20.9], [-8.024, 14.028, 20.9], [-16.64, 13.311, 20.9], [-5.489, 10.444, 20.9], [-5.743, 12.953, 20.9], [-14.866, 17.254, 20.9]]}, "structure_relaxed_by_DFT": {"cell_angstrom": [[3.802, 5.376, 0.0], [-11.405, 5.376, 0.0], [0.0, 0.0, 26.4]], "elements": ["Ni", "Ni", "Ni", "Ni", "Si", "Si", "Si", "Si", "Si", "Si", "Si", "Si", "Ni", "Ni", "Ni", "Ni", "Si", "Si", "Si", "Si", "Si", "Si", "Si", "Si", "Ni", "Ni", "Ni", "Ni", "Si", "Si", "Si", "Si", "Si", "Si", "Si", "Si", "Ni", "Ni", "Ni", "Ni", "Si", "Si", "Si", "Si", "Si", "Si", "Si", "Si", "Ni", "Ni", "Ni", "Ni", "Si", "Si", "Si", "Si", "Si", "Si", "Si", "Si", "Co", "Co", "Co", "Co", "Co", "Co", "Co", "Co", "Co", "Co", "Co", "Co", "Co", "Co", "Co", "Co", "Co", "Co", "Co", "Co", "Co", "Co", "Co", "Co", "Co", "Co", "Co", "Co", "Co", "Co", "Co", "Co", "Co", "Co", "Co", "Co", "Co", "Co", "Co", "Co", "Co", "Co", "Co", "Co", "Co", "Co", "Co", "Co", "Co", "Co", "Co", "Co", "Co", "Co", "Co", "Co", "Co", "Co", "Co", "Co"], "positions_angstrom": [[-5.705, 8.063, 5.594], [-1.903, 8.063, 5.594], [1.898, 2.687, 5.594], [-1.903, 2.687, 5.594], [-7.606, 6.635, 5.5], [-3.804, 6.635, 5.5], [-0.002, 1.258, 5.5], [-0.002, 6.635, 5.5], [-7.606, 9.492, 5.5], [-7.606, 4.116, 5.5], [-0.002, 4.116, 5.5], [-3.804, 4.116, 5.5], [-7.602, 5.376, 7.509], [-3.801, 5.376, 7.509], [-11.404, 5.376, 7.509], [0.001, 5.376, 7.509], [-5.702, 9.407, 7.402], [-5.702, 4.031, 7.402], [1.901, 4.031, 7.402], [-1.9, 4.031, 7.402], [-5.702, 6.721, 7.402], [-1.901, 6.721, 7.402], [-9.504, 6.721, 7.402], [-1.901, 1.345, 7.402], [-5.702, 8.064, 9.35], [-5.702, 2.688, 9.35], [1.901, 2.688, 9.35], [-1.901, 2.688, 9.35], [-7.603, 6.72, 9.35], [-3.802, 6.72, 9.35], [0.0, 1.344, 9.35], [0.0, 6.72, 9.35], [-7.603, 9.408, 9.35], [-7.603, 4.032, 9.35], [0.0, 4.032, 9.35], [-3.802, 4.032, 9.35], [-7.609, 5.372, 11.227], [-3.785, 5.384, 11.226], [3.789, 5.346, 11.252], [0.023, 5.402, 11.25], [-5.697, 9.393, 11.251], [-5.694, 4.057, 11.231], [1.894, 4.002, 11.268], [-1.877, 4.063, 11.235], [-5.702, 6.698, 11.233], [-1.895, 6.734, 11.251], [-9.519, 6.692, 11.236], [-1.886, 1.373, 11.268], [-5.654, 8.012, 13.027], [-5.72, 2.742, 13.024], [-9.502, 7.982, 13.05], [-1.895, 2.772, 13.047], [-7.575, 6.615, 13.205], [-3.759, 6.666, 13.176], [-0.046, 1.26, 13.209], [-0.017, 6.784, 13.162], [-7.573, 9.336, 13.159], [-7.628, 4.092, 13.176], [0.068, 4.136, 13.222], [-3.824, 4.152, 13.204], [-15.2, 13.442, 15.031], [-15.431, 16.023, 15.116], [-12.991, 12.243, 15.109], [-13.204, 14.862, 15.096], [-13.417, 17.399, 15.11], [-10.704, 11.202, 15.096], [-10.942, 13.689, 15.124], [-11.203, 16.231, 15.114], [-8.33, 10.294, 15.094], [-8.647, 12.693, 15.205], [-8.95, 15.128, 15.09], [-6.04, 9.238, 15.129], [-6.266, 11.73, 15.103], [-6.57, 14.187, 15.212], [-4.275, 13.18, 15.15], [-14.419, 12.25, 17.038], [-14.648, 14.769, 17.033], [-12.121, 11.16, 17.054], [-12.391, 13.675, 17.048], [-12.633, 16.197, 17.061], [-9.791, 10.136, 17.086], [-10.094, 12.589, 17.074], [-10.357, 15.1, 17.063], [-7.514, 9.094, 17.057], [-7.737, 11.565, 17.072], [-8.047, 14.072, 17.087], [-16.663, 13.357, 17.04], [-5.482, 10.506, 17.08], [-5.73, 13.0, 17.084], [-14.872, 17.314, 17.059], [-15.209, 13.439, 19.087], [-15.462, 15.948, 19.087], [-12.928, 12.364, 19.087], [-13.181, 14.872, 19.087], [-13.435, 17.381, 19.087], [-10.647, 11.288, 19.087], [-10.9, 13.797, 19.087], [-11.154, 16.306, 19.087], [-8.366, 10.213, 19.087], [-8.62, 12.722, 19.087], [-8.873, 15.231, 19.087], [-6.085, 9.138, 19.087], [-6.339, 11.647, 19.087], [-6.592, 14.156, 19.087], [-4.311, 13.08, 19.087], [-14.364, 12.244, 21.09], [-14.618, 14.753, 21.09], [-12.083, 11.169, 21.09], [-12.337, 13.678, 21.09], [-12.59, 16.187, 21.09], [-9.802, 10.094, 21.09], [-10.056, 12.602, 21.09], [-10.309, 15.111, 21.09], [-7.521, 9.018, 21.09], [-7.775, 11.527, 21.09], [-8.028, 14.036, 21.09], [-16.645, 13.319, 21.09], [-5.494, 10.452, 21.09], [-5.747, 12.961, 21.09], [-14.871, 17.262, 21.09]]}, "notes_on_the_results": {"warnings": ["The ceramic itself would cleave for less than the work of adhesion, at 2.95 J/m².", "By PET-MAD's energies of known phases, these two would react, by 0.44 eV an atom. This is their contact before any new phase has grown."]}, "run_times": ["search of a film's placings with PET-MAD (120 atoms): 93 s on 16 vCPUs (AMD EPYC).", "r²SCAN+rVV10 relaxation of a slab (120 atoms): 401 s on 60 vCPUs (AMD EPYC).", "r²SCAN+rVV10 relaxation of a slab, 4 runs (60 atoms): 43 to 925 s each on 16 vCPUs (AMD EPYC, Intel Xeon)."]}